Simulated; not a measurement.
{"formula": "Sc4PdSnO", "space_group": "Cmcm", "property": "electric field gradients and quadrupole couplings", "method": {"name": "r²SCAN", "program": "dft", "known_error": "In our tests on 74 crystals, 83 quadrupole couplings of various elements lay typically 10% from the measured ones, and within 25% four times in five, though small ones can be far off."}, "notes": ["The gradients are for atoms at rest. Vzz is the tensor's principal value of largest size. A coupling is the size of eQVzz/h, for the isotope's tabulated quadrupole moment Q (Stone, IAEA, INDC(NDS)-0833, 2021). A site's number counts its element's sites in the structure's order.", "Spin–orbit coupling is left out, which can move the gradients at and beside Sn. In our tests it moved some heavy elements' by next to nothing, and Bi's in Bi₂Se₃ by over half."], "caution": "Some of these results are doubtful; see the notes after them.", "values": {"sites": {"Sc1": {"Vzz_1e21_V_per_m2": 2.26, "asymmetry": 0.76, "Vzz_axis": "along b (along its bonds to O and Pd)", "isotope": "45Sc", "quadrupole_coupling_size_MHz": 12.0, "highest_NQR_line_MHz": 2.42}, "Sc2": {"Vzz_1e21_V_per_m2": 2.21, "asymmetry": 0.44, "Vzz_axis": "along c", "isotope": "45Sc", "quadrupole_coupling_size_MHz": 11.7, "highest_NQR_line_MHz": 2.46}, "Sc3": {"Vzz_1e21_V_per_m2": -2.67, "asymmetry": 0.52, "Vzz_axis": "towards a neighbouring O", "isotope": "45Sc", "quadrupole_coupling_size_MHz": 14.2, "highest_NQR_line_MHz": 2.96}, "Pd": {"Vzz_1e21_V_per_m2": null}, "Sn": {"Vzz_1e21_V_per_m2": -4.53, "asymmetry": 0.17}, "O": {"Vzz_1e21_V_per_m2": 2.0, "asymmetry": 0.14, "isotope": "17O", "quadrupole_coupling_size_MHz": 1.24, "highest_NQR_line_MHz": 0.37}}}, "structure": {"cell": {"a": 6.102, "b": 14.399, "c": 6.099}, "sites": [["Sc", "4c", 0, 0.0625, 0.25], ["Sc", "4c", 0, 0.4107, 0.25], ["Sc", "8d", 0.25, 0.25, 0], ["Pd", "4c", 0, 0.8813, 0.25], ["Sn", "4c", 0, 0.6092, 0.25], ["O", "4c", 0, 0.2556, 0.25]], "relaxed_in": "r²SCAN", "starting_structure": "a calculated one from the Alexandria database"}, "ground_state": {"method": "r²SCAN", "program": "dft", "energy_above_hull_meV_per_atom": 109, "magnetic_order": "none"}, "notes_on_the_results": {"notes": ["In 10²¹ V/m², Vzz comes out as +19.7 (asymmetry 0.12) at Pd. That isn't given as a value, since it's what is left of large parts that cancel, on which our codes have disagreed.", "At Sn and O, a coarser mesh of k-points may change the gradient by up to a quarter, or by 0.04 × 10²¹ V/m² where it is small."]}, "run_times": {"this_property": ["r²SCAN single point with electric field gradients, 2 runs (14 atoms): 17 s (320 k-points) and 30 s (864 k-points) on 16 vCPUs (Intel Xeon)."]}}